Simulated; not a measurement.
{"formula": "Ni3PdSi4", "space_group": "Pmm2", "property": "surface energy and work function", "of": {"face": "(1 2 0)", "termination": "Ni3PdSi4, with Ni3PdSi4 at 2.25 Å beneath it as cut"}, "method": {"name": "r²SCAN on a slab", "program": "dft", "known_error": "In our r²SCAN tests, work functions were 0.2 eV too low on average and up to 0.7 (37 faces of 16 crystals), and five elements' mean surface energies within 21% of measurement; compounds' are untested."}, "notes": ["The slab has no spin, so any moment that Ni would take up at the face is left out.", "The surface stress is rough: in our test on one face of a metal, it went from 0.8 to 1.9 N/m with the mesh and the thickness.", "The slab is bare and stoichiometric. A learned potential (PET-OMat) chose its cut and starting positions, from which r²SCAN relaxed it. A reconstruction may have been missed, and no other thickness was tried."], "structure": {"cell": {"a": 3.275, "b": 6.182, "c": 4.773}, "sites": [["Ni", "1a", 0, 0, 0], ["Ni", "2h", 0.5, 0.2374, 0.3234], ["Pd", "1b", 0, 0.5, 0.0063], ["Si", "1a", 0, 0, 0.5007], ["Si", "1b", 0, 0.5, 0.5008], ["Si", "2h", 0.5, 0.2329, 0.8111]], "relaxed_in": "r²SCAN", "starting_structure": "a calculated one from the Open Quantum Materials Database", "slab": {"atoms": 40, "thickness_A": 11.2, "surface_cell": {"a": 4.77, "b": 9.01, "gamma": 90.0}}}, "values": {"surface_energy_J_per_m2": 0.91, "work_function_eV": 4.79, "tensile_surface_stress_averaged_over_directions_N_per_m": 3.8, "outer_atoms_move_out_from_slab_middle_A": {"Si": {"least": -0.01, "greatest": 0.1}, "Ni": -0.08, "Pd": 0.02}}, "ground_state": {"method": "r²SCAN", "program": "dft", "energy_above_hull_meV_per_atom": 103, "magnetic_order": "none"}, "notes_on_the_results": {"notes": ["The cut breaks 14.0 Ni–Si (2.36 to 2.46 Å), 4.7 Ni–Ni (2.69 Å), 4.7 Ni–Pd (2.76 Å), 4.7 Pd–Si (2.51 Å) and 4.7 Si–Si (2.64 Å) bonds per nm², for the two new faces together.", "The remaining notes are on the crystal's structure and ground state.", "The crystal's relaxation began in space group Pm with 8 atoms in the primitive cell, and ended within 0.03 Å of the higher symmetry of space group Pmm2."]}, "run_times": {"this_property": ["The learned potential PET-OMat, first guess at the structure, which DFT may not use (8 atoms): 14 s on 4 vCPUs (Intel Xeon).", "The learned potential PET-OMat, screening and relaxations of candidate slabs, 3 runs (at most 112 atoms): from 40 s (1 face) to 2.1 min (12 faces) on 16 vCPUs (Intel Xeon), summing to 3.6 min.", "r²SCAN relaxation in a fixed cell, 4 runs (cell with vacuum): from 23 s (24 atoms, 66 k-points, 4 steps) to 2.0 min (48 atoms, 48 k-points, 6 steps) on 16 vCPUs (Intel Xeon), summing to 3.8 min.", "r²SCAN single point, 8 runs: from 18 s (8 atoms, 2,244 k-points) to 96 s (48 atoms, 108 k-points, cell with vacuum) on 16 vCPUs, summing to 6.2 min.", "Together these used 3.6 vCPU-hours.", "These runs were for 4 cuts of its faces together."]}}